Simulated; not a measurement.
{"formula": "CeFe4P12", "space_group": "Im-3", "property": "an insulator's quasiparticle gap, as photoemission measures it", "method": {"name": "G₀W₀, starting from the crystal as relaxed in r²SCAN", "program": "dft", "settings": {"start": "HSE06"}, "as_run": ["G₀W₀ from HSE06, by the DFT code, on the structure that r²SCAN relaxed in the DFT code, with the screening's full dependence on frequency and without spin–orbit coupling or phonons."], "by_quantity": ["band gap, least direct gap: G₀W₀ from HSE06"], "in_general": "One step of many-body perturbation theory corrects a starting functional's band edges for screened exchange and correlation. Excitons, phonons and spin–orbit coupling, which usually lower absorption edges, are left out. Started from r²SCAN it averaged 0.1 eV above 24 simple solids' measured gaps, and started from HSE06 0.3, scattering by 0.2. Those tests extrapolated the basis, where this calculation takes the DFT code's correction for it, and their errors needn't hold where compact d or f levels form a band edge. The DFT code calculates the quasiparticle levels. Our own scripts extrapolate them in k-points, apply the DFT code's correction for the incomplete basis, interpolate the corrections onto the crystal's denser bands, and for heavy atoms may estimate spin–orbit coupling from its effect in r²SCAN."}, "notes": ["G₀W₀ from HSE06, by the DFT code, on the structure that r²SCAN relaxed in the DFT code, with the screening's full dependence on frequency and without spin–orbit coupling or phonons."], "caution": "Some of these results are doubtful; see the notes after them.", "structure": {"cell": {"a": 7.761}, "sites": [["Ce", "2a", 0, 0, 0], ["Fe", "8c", 0.25, 0.25, 0.25], ["P", "24g", 0, 0.151, 0.3513]], "relaxed_in": "r²SCAN", "starting_structure": "a calculated one from the Materials Project"}, "values": {"band_gap_by_G₀W₀_from_HSE06_in_eV": 0.51, "least_direct_gap_by_G₀W₀_from_HSE06_in_eV": 0.74, "excess_of_the_least_direct_gap_over_the_band_gap_by_G₀W₀_from_HSE06_in_eV": 0.23}, "notes_on_the_results": {"notes": ["Band gap by G₀W₀: 0.51 eV, indirect, from Γ to H. The least direct gap is 0.74 eV, at Γ. In r²SCAN the conduction-band bottom is at a point near k = (0.46, 0, 0.32), where G₀W₀'s band is too near its own bottom to tell which is lower. Here k is in the reciprocal axes of the conventional cell.", "In HSE06, G₀W₀'s two edge states lie 1.16 eV apart. With bare exact exchange in place of HSE06's exchange and correlation they would lie 11.2 eV apart, so screening takes back 10.7 eV. The quasiparticles' weights Z are 0.72 at the top and 0.56 at the bottom.", "Convergence: 64 k-points, with the screening and the empty bands cut off at 100 eV, give an unconverged 0.94 eV between the final edge states. Extrapolating the mesh, from 32 and 64 points, changes that by 0.00 eV. The DFT code's own correction for the incomplete basis, taken from two further runs on that finer mesh, one without it and one with it and with the program's own choice of bands and screening cutoff, changes those states' separation by −0.43 eV. The numerical error is about ±0.25 eV, mostly from the basis. That error's share from the basis isn't measured for this crystal, but is taken as 40% of the correction, and at least 0.25 eV.", "A quasiparticle's weight is so low that the one-step correction is unreliable. The compact d and f levels of Ce and Fe converge very slowly with the basis in GW, so where they form a band edge, the gap rests on the DFT code's correction for that basis, and may be off by a few tenths of an eV. If the gap lies between d levels of Fe, it is among the least sure in GW, and two starts can differ by over 0.5 eV. An empty f level of Ce may form the conduction bottom. Spin–orbit coupling narrows r²SCAN's gap by 0.06 eV."], "on_the_method": {"caveats": ["A quasiparticle's weight is so low that the one-step correction is unreliable. The compact d and f levels of Ce and Fe converge very slowly with the basis in GW, so where they form a band edge, the gap rests on the DFT code's correction for that basis, and may be off by a few tenths of an eV.", "An empty f level of Ce may form the conduction bottom.", "The numerical error is about ±0.25 eV, mostly from the basis. That error's share from the basis isn't measured for this crystal, but is taken as 40% of the correction, and at least 0.25 eV."], "uncertainty_of_the_calculation": {"band gap": "0.25 eV"}}}, "run_times": {"this_calculation": ["G₀W₀@HSE06 quasiparticle energies with their ground state, 2 runs (17 atoms, 599 bands, 100 eV screening cutoff): 29 s (32 k-points) and 43 s (4×4×4 k-mesh) on 16 vCPUs (AMD EPYC).", "G₀W₀@HSE06 quasiparticle energies without the basis correction, with their ground state (17 atoms, 4×4×4 k-mesh, 599 bands, 100 eV screening cutoff): 2.3 min on 16 vCPUs (Intel Xeon).", "G₀W₀@HSE06 quasiparticle energies with the basis correction, with their ground state (17 atoms, 4×4×4 k-mesh, 402 bands, 100 eV screening cutoff): 1.8 min on 16 vCPUs (Intel Xeon).", "r²SCAN+SOC single point with band energies (17 atoms, 4×4×4 k-mesh, with a search for the band edges over many further k-points): 1.7 min on 16 vCPUs (AMD EPYC).", "r²SCAN single point with band energies (17 atoms, 5×5×5 k-mesh, bands at 2 k-points): 23 s on 4 vCPUs (Intel Xeon).", "Together these used 1.9 vCPU-hours."]}}